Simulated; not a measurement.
{"material": "amorphous Si₆₄Ca₃₆ oxynitride with 29% N", "nominal_atomic_percent": {"Ca": 14.8, "N": 17.08, "O": 41.81, "Si": 26.31}, "how_its_cells_were_made": "The learned potential PET-MAD-S 1.6 cooled 6 melts of about 98 atoms (starting temperature 4000 to 4200 K) at 87 to 92 K/ps, with its pressure corrected to DFT's, to 45% of their starting temperature, and then to 300 K in a few ps. VASP, in r²SCAN+rVV10 without spin, then relaxed each glass's atoms and volume at 0 K. Springs kept the hot anions from pairing. So fast a quench leaves more disorder than a real glass has, and the composition may really crystallise or unmix.", "cell": "Number 5 of 6. One cell's values scatter about the glass's.", "atoms_in_the_cell": {"Ca": 15, "N": 18, "O": 42, "Si": 27}, "structure": {"method": "A learned potential's quench, last relaxed in r²SCAN+rVV10 by our DFT code.", "cubic_cell_side_angstrom": 11.034, "positions_angstrom": {"Ca": [[4.93, 4.02, 0.76], [5.52, 10.71, 9.5], [10.67, 3.72, 6.02], [6.66, 9.43, 4.6], [8.65, 8.88, 10.26], [3.0, 1.57, 5.93], [6.95, 1.07, 6.62], [10.36, 3.06, 1.28], [2.97, 9.31, 3.6], [7.92, 2.64, 3.74], [7.59, 4.64, 9.85], [1.99, 4.77, 8.46], [5.15, 7.01, 9.79], [0.46, 10.68, 0.7], [8.53, 6.67, 4.82]], "N": [[8.44, 10.58, 5.79], [4.79, 4.92, 2.9], [3.43, 0.88, 3.38], [3.87, 3.53, 7.41], [9.72, 8.79, 3.95], [3.67, 6.06, 5.87], [2.19, 5.65, 3.69], [1.06, 8.0, 2.65], [1.46, 7.89, 5.29], [3.95, 9.26, 8.46], [7.57, 5.13, 3.21], [1.23, 9.22, 7.97], [2.53, 6.92, 9.29], [7.32, 9.04, 2.48], [5.64, 6.65, 7.53], [7.74, 8.06, 6.51], [9.02, 7.11, 1.68], [5.91, 4.33, 5.45]], "O": [[9.64, 9.7, 1.27], [10.92, 1.78, 10.58], [8.25, 3.02, 5.99], [5.25, 4.64, 9.63], [4.52, 2.0, 9.57], [0.94, 1.46, 2.44], [0.16, 10.14, 5.67], [5.97, 6.84, 4.65], [0.19, 3.23, 8.25], [6.63, 5.75, 0.63], [1.99, 1.4, 9.1], [4.89, 0.21, 6.87], [0.93, 1.92, 5.18], [0.1, 6.9, 10.78], [2.7, 3.67, 10.42], [1.22, 5.24, 6.36], [8.43, 1.91, 1.73], [6.84, 2.72, 10.82], [10.59, 6.31, 4.42], [4.7, 8.71, 5.78], [6.85, 0.07, 0.51], [10.2, 3.06, 3.63], [2.5, 6.52, 0.99], [2.86, 1.29, 0.63], [6.52, 3.19, 7.9], [9.65, 9.18, 7.87], [9.14, 4.97, 0.62], [7.74, 6.96, 9.19], [2.72, 10.17, 6.0], [10.6, 9.89, 10.02], [3.41, 3.58, 4.85], [5.74, 1.86, 1.99], [6.12, 0.74, 4.3], [7.99, 5.37, 7.07], [2.77, 3.35, 2.27], [2.02, 8.91, 10.64], [0.32, 5.4, 1.8], [5.05, 10.25, 2.32], [10.79, 0.61, 8.09], [5.86, 8.9, 0.01], [10.06, 0.48, 3.84], [7.33, 10.3, 8.25]], "Si": [[9.78, 10.28, 4.85], [5.09, 0.75, 3.07], [6.31, 9.7, 1.34], [4.12, 9.84, 6.91], [4.98, 3.39, 8.66], [1.76, 7.24, 10.74], [7.29, 6.89, 7.63], [8.96, 8.75, 2.33], [7.85, 5.78, 1.66], [4.24, 4.41, 6.04], [0.06, 1.74, 3.87], [10.24, 6.2, 0.93], [3.32, 4.4, 3.42], [2.58, 1.73, 2.22], [8.25, 9.53, 7.12], [6.03, 5.29, 3.92], [2.95, 2.13, 10.2], [2.01, 6.19, 5.36], [7.07, 1.65, 0.94], [10.86, 10.06, 8.49], [1.35, 9.25, 6.29], [7.16, 4.04, 6.58], [0.35, 1.83, 9.04], [1.55, 6.41, 2.34], [0.12, 7.77, 4.06], [5.03, 7.06, 6.06], [2.49, 8.62, 8.99]]}}, "density": {"method": "The volume that VASP's r²SCAN+rVV10 gave after the learned potential's quench.", "known_error": "It was 4% from the measured density (root mean square) in 45 oxide glasses and dense films.", "g_per_cm3": 2.82}, "thermal_conductivity": {"method": "Calculated by the harmonic theory of Allen and Feldman, in r²SCAN+rVV10 without spin, by our plane-wave PAW DFT code. That relaxed the cell's atoms again at its volume, to 0.003 eV/Å, and found its force constants by perturbation theory, at 500 eV and Γ. They were interpolated to 4×4×4 wavevectors, with the long-ranged forces of the Born charges. A mode's diffusivity sums its couplings to the others by the heat flux, and we gave that sum's delta function a Gaussian's standard deviation of 1.4 meV, which is four spacings of the lower half of the modes. The modes have Bose–Einstein statistics, and the structure is frozen at every temperature. Anharmonicity, the long free paths of sound waves, any electrons' heat and a film's interfaces are left out.", "known_error": "It usually reads low, and it failed its check on films. For about 55 bulk oxide glasses at room temperature, it gave a median 0.8 of the measured value, and 0.65 to 1.1 for eight in ten. About a quarter of those were measured as diffusivities, which we multiplied by our own heat capacities. For 19 oxide and nitride films the median was 0.8 too, but that range was 0.5 to 1.6, and it predicted the changes between one laboratory's films no better than assuming none. In–Zn and In–Ga–Zn oxides read 0.45 to 0.75, and no oxide of Hf or Zr could be checked. Other temperatures are nearly unchecked, and the cold values can be much lower still, as Si₃N₄'s was at 100 K.", "at_300_k_w_per_m_k": 0.851, "along_x_y_and_z_at_300_k_w_per_m_k": [0.854, 0.785, 0.914], "by_temperature_w_per_m_k": {"100 K": 0.428, "150 K": 0.597, "200 K": 0.712, "250 K": 0.792, "300 K": 0.851, "400 K": 0.93, "500 K": 0.979, "600 K": 1.01}}, "dielectric_response": {"method": "Perturbation theory in r²SCAN+rVV10 by our DFT code, on a shifted 2×2×2 mesh, with the ions' part from the harmonic modes at Γ. One soft mode can dominate that part in a cell.", "known_error": "These weren't themselves checked against measurements. In 356 oxide cells both constants were a median 2% above those of a method in VASP, whose static constant erred by about 25% against measured oxides. That one was 1.6 to 1.8 times too high for five of nine films with much La or Zr, and only 0.4 to 0.6 of the four highest measured constants, those of Nb₂O₅, SrTa₂O₆, LaLuO₃ and a bismuth borate.", "electronic_dielectric_constant": 3.0, "static_dielectric_constant": 8.98, "mean_born_charges_e": {"Ca": 2.39, "N": -2.18, "O": -1.86, "Si": 3.03}}, "run_times": ["r²SCAN+rVV10 relaxation, perturbation theory with a field and Allen–Feldman sums in our DFT code (102 atoms): 493 s on 16 vCPUs (AMD EPYC)."]}